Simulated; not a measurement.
{"formula": "PbPaCl6", "space_group": "C2/m", "property": "refractive index and optical absorption", "method": {"name": "r²SCAN+rVV10 by independent particles, moved to HSE06's gap, without excitons, local fields, phonons or spin–orbit coupling", "program": "dft", "known_error": "We have no test on magnets, and in our tests on 54 other crystals with direct gaps over 1.2 eV, it missed the refractive index measured below the gap by 3% on average."}, "notes": ["Spin–orbit coupling, which is left out, splits a partly filled f shell, and may change the gap and this spectrum markedly.", "The onsets share the error of HSE06's gap. We have no test on such magnets, and in our tests on four magnetic dioxides of actinides HSE06 missed the measured gap by 0.3 eV on average.", "Coordinates of k are in the reciprocal axes of the conventional cell.", "The remaining notes are on the crystal's structure and ground state.", "Few compounds of Pa have been made, so a missing competing phase is likelier than usual.", "A partly filled 5f shell has several states in r²SCAN, and a calculation can end in one that is up to 0.1 eV per atom above the lowest, with another gap and another ranking of the magnetic orders.", "r²SCAN puts the filled 5f levels of protactinium too high and the empty ones too low, so the real gap may be much wider than r²SCAN's, as it was by 1.5 to 2 eV in our tests of three dioxides.", "The ground state's two gaps alone don't show whether spin–orbit coupling has inverted the bands.", "With spin–orbit coupling a gap in r²SCAN+rVV10 is usually too narrow, unless the bands are inverted, so it needn't be nearer the real one than the gap without.", "r²SCAN+rVV10 can choose the wrong magnetic order, or give one to a crystal that really has none."], "caution": "The crystal's structure or ground state is in some doubt; see the notes after the results.", "structure": {"cell": {"a": 6.946, "b": 10.849, "c": 6.866, "beta": 105.23}, "sites": [["Pb", "2a", 0, 0, 0], ["Pa", "2d", 0, 0.5, 0.5], ["Cl", "4i", 0.2366, 0, 0.7151], ["Cl", "8j", 0.2175, 0.333, 0.7457]], "relaxed_in": "r²SCAN+rVV10", "starting_structure": "a calculated one from the Open Quantum Materials Database"}, "values": {"refractive_index_at_long_wavelengths": 1.81, "electronic_permittivity": 3.27, "refractive_index_at_589_nm": 1.84, "refractive_index_at_589_nm_by_polarisation": {"along b": 1.79, "at 23° from c": 1.85, "at 38° from a": 1.88}, "birefringence_at_long_wavelengths": 0.085, "birefringence_at_589_nm": 0.093, "abbe_number": 36, "onset_of_direct_absorption_at_1_per_μm_eV": 4.53, "onset_above_band_gap_eV": 1.45, "onset_of_direct_absorption_at_10_per_μm_eV": 6.4, "direct_absorption_at_589_nm_per_μm": 0, "efficiency_of_an_ideal_solar_cell_0.5_μm_thick_by_direct_absorption_percent": 0.6}, "ground_state": {"method": "r²SCAN+rVV10", "program": "dft", "energy_above_hull_meV_per_atom": 54, "magnetic_order": "ferromagnetic", "kind_of_order_is_decided_in_this_method": false}, "notes_on_the_results": {"notes": ["Every transition is moved up by 2.02 eV, which makes the least direct gap 3.09 eV, as in HSE06. That is also its band gap, to within 0.02 eV.", "The transition across r²SCAN+rVV10's least direct gap, at a point near k = (0.4, 0.02, −0.59), is forbidden or nearly so: its Kane energy 2|p|²/m is under 0.01 eV. No transition at that point up to 3.0 eV higher has a mean Kane energy of 1 eV.", "Direct absorption that is under 1 per μm, but can still matter in a thick piece, begins at the least direct gap of 3.09 eV.", "Some polarisation reaches 1 per μm at 4.47 eV, and at 4.87 eV all of them do, a spread of 0.39 eV. The first polarisation lies nearly perpendicular to the bc plane and the last along b, 90° apart.", "Up to 10 eV, the mean ε₂, smoothed by 0.1 eV, has peaks of 0.25 at 5.0 eV and 7.1 at 8.5 eV.", "Sunlight (AM1.5G) offers 1.4 mA/cm² above the band gap of 3.08 eV, of which a film 500 nm thick on a mirror, with no reflection at its front, absorbs 0.2. With only the radiative loss of a perfect absorber with that gap, a film's efficiency would be 0.6%. That is as uncertain as the absorption near the edge.", "The shift exceeds the gap that it corrects, so the strength of the absorption near the edge is uncertain. Where that absorption is strong, the index is uncertain too, even at long wavelengths. In a magnet one shift for all transitions is crude, and those within an ion's own shell, which colour many such crystals, are missing. Local fields would lower the index and the absorption most for light polarised perpendicular to its layers. In our tests on four layered semiconductors, that index less the one within the layers was 0.2 to 0.6 too high, so a large birefringence may be half the real one, and a small one many times too small or of the wrong sign. With Pb and Pa, spin–orbit coupling could lower the edge by anything from almost nothing to about 1.2 eV, and no value from this spectrum is corrected for that. If p, d or f levels of Pb and Pa form a band edge, spin–orbit coupling mixes them, which can brighten a weak or forbidden transition, though not one that parity forbids, and can shrink the spread between polarisations. r²SCAN+rVV10 misplaces the f levels of Pa, so the transitions from or to them are unreliable.", "The remaining notes are on the crystal's structure and ground state.", "The ground state's moments on protactinium are the spins alone, without the orbital moments that spin–orbit coupling brings. The real moments on protactinium, and their order, may be quite different, or they may vanish.", "The magnetic order is undecided, since the lowest states are too close to rank with confidence.", "The gap depends on the order: in r²SCAN+rVV10 and on the same k-points, another state, with opposed spins and no net moment, has a gap that is 0.13 eV wider."]}, "run_times": {"this_property": ["HSE06 single point with band energies, 2 runs (8 atoms, 30 k-points, bands at 7 k-points, spin-polarised): 2.3 to 3.7 min each on 16 vCPUs.", "PBEsol+U single point, 2 runs (8 atoms, 18 k-points, spin-polarised): 10 to 12 s each on 4 vCPUs (Intel Xeon).", "PBEsol+U search for the lowest filling of the orbitals (8 atoms, 18 k-points, spin-polarised, light settings): 10 s on 4 vCPUs (Intel Xeon).", "r²SCAN+rVV10 single point with independent-particle optics, 2 runs (8 atoms, 192 k-points, spin-polarised): 27 s (1 k-point for the optics, 26 empty bands) and 3.4 min (56 empty bands, k·p interpolation between the k-points) on 16 vCPUs (AMD EPYC).", "Together these used 2.7 vCPU-hours."]}}